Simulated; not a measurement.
{"formula": "SrCaO2", "space_group": "P4/mmm", "property": "phonon spectrum", "method": {"name": "harmonic phonons by finite displacements in r²SCAN", "program": "The DFT code for the forces and phonopy 4.13 for the interpolation, with our own scripts for the force constants and sums", "known_error": "In our tests of r²SCAN on insulators without moments, the highest optical frequency at Γ, without any longitudinal shift, was typically 1.3% from the measured one (91 crystals) and the entropy at 298 K 1.2% (62), with nine in ten within about 6 and 4%, but one soft polar mode was 30% too low."}, "notes": ["The force constants are from frozen waves at 15 distinct wavevectors, on a superlattice that is at least 17 Å across.", "The LO–TO splitting is from Born charges and ε∞ found by perturbation theory with r²SCAN.", "The optical frequencies at Γ are without the shift of the longitudinal modes.", "The sums over the modes are given whether or not the crystal survives to each temperature, and leave out anharmonicity and thermal expansion.", "An instability between the calculated wavevectors could be missed, as could a weak one to a uniform strain.", "The Debye temperature is that of a Debye spectrum with the same mean frequency, and can lie far from the usual one, which rests on the sound waves.", "The dispersion's lines are in the reciprocal axes of the conventional cell, and run from Γ up to the wave that doubles the primitive cell. A point with * is interpolated, which is least sure for the lowest branches, and can make a real mode imaginary. At ζ = 0 the longitudinal modes have their shift for that direction.", "The remaining notes are on the crystal's structure and ground state.", "The gap in r²SCAN is typically 20 to 30% too narrow, by our tests."], "caution": "The crystal's structure or ground state is in some doubt; see the notes after the results.", "structure": {"cell": {"a": 3.534, "c": 4.993}, "sites": [["Sr", "1a", 0, 0, 0], ["Ca", "1d", 0.5, 0.5, 0.5], ["O", "1b", 0, 0, 0.5], ["O", "1c", 0.5, 0.5, 0]], "relaxed_in": "r²SCAN", "starting_structure": "a calculated one from the Materials Project"}, "values": {"has_imaginary_modes": false, "highest_frequency_cm-1": 527, "optical_frequencies_at_gamma_cm-1": [147, 157, 157, 166, 166, 255, 316, 316, 386], "highest_longitudinal_frequency_at_gamma_cm-1": 527, "frequencies_at_zone_boundary_cm-1": {"Z": [96, 96, 138, 138, 163, 173, 173, 215, 315, 315, 382, 507], "M": [129, 141, 141, 142, 187, 187, 196, 285, 285, 345, 369, 369], "X": [129, 133, 146, 161, 202, 208, 229, 262, 352, 358, 385, 481], "R": [130, 131, 135, 137, 192, 209, 283, 309, 352, 362, 406, 494], "A": [168, 181, 181, 181, 181, 204, 253, 306, 306, 348, 348, 407]}, "dispersion_cm-1": {"(ζ, 0, 0)": {"ζ = 0": [0, 0, 0, 147, 157, 162, 166, 251, 255, 316, 386, 515], "ζ = 1/8*": [46, 47, 77, 150, 160, 168, 181, 253, 278, 321, 382, 512], "ζ = 1/4": [85, 89, 144, 156, 157, 181, 219, 246, 330, 334, 373, 502], "ζ = 3/8*": [112, 126, 146, 162, 191, 196, 236, 251, 347, 362, 370, 488], "ζ = 1/2": [129, 133, 146, 161, 202, 208, 229, 262, 352, 358, 385, 481]}, "(ζ, ζ, 0)": {"ζ = 0": [0, 0, 0, 147, 157, 162, 166, 251, 255, 316, 386, 515], "ζ = 1/8*": [60, 62, 107, 152, 169, 173, 186, 250, 292, 325, 379, 507], "ζ = 1/4": [105, 109, 156, 175, 178, 184, 233, 239, 326, 345, 362, 462], "ζ = 3/8*": [130, 132, 148, 162, 185, 200, 207, 274, 306, 349, 363, 402], "ζ = 1/2": [129, 141, 141, 142, 187, 187, 196, 285, 285, 345, 369, 369]}, "(0, 0, ζ)": {"ζ = 0": [0, 0, 0, 157, 157, 166, 166, 237, 316, 316, 325, 527], "ζ = 1/8*": [32, 32, 56, 157, 157, 166, 166, 235, 316, 316, 334, 527], "ζ = 1/4*": [61, 61, 106, 153, 153, 168, 168, 231, 316, 316, 353, 523], "ζ = 3/8*": [85, 85, 144, 144, 146, 172, 172, 222, 316, 316, 373, 513], "ζ = 1/2": [96, 96, 138, 138, 163, 173, 173, 215, 315, 315, 382, 507]}}, "density_of_states": {"bin_width_cm-1": 40, "percent_of_modes": [0, 1, 5, 21, 19, 10, 7, 4, 15, 8, 2, 2, 4, 0]}, "mean_frequency_cm-1": 246, "mean_frequency_by_element_cm-1": {"Sr": 164, "Ca": 198, "O": 312}, "debye_temperature_of_the_mean_frequency_K": 473, "widest_gap_cm-1": 0, "zero_point_energy_meV_per_atom": 45.8, "vibrational_free_energy_meV_per_atom": {"50 K": 46, "100 K": 44, "200 K": 32, "298 K": 11, "600 K": -95, "1000 K": -293}, "vibrational_entropy_J_per_K_mol_atoms": {"50 K": 1.2, "100 K": 6.1, "200 K": 16.6, "298 K": 24.9, "600 K": 41.1, "1000 K": 53.6}, "isochoric_heat_capacity_J_per_K_mol_atoms": {"50 K": 3.5, "100 K": 11.1, "200 K": 19.0, "298 K": 21.9, "600 K": 24.1, "1000 K": 24.6}, "isochoric_specific_heat_at_298_K_J_per_g_K": 0.548, "mean_on_site_force_constant_N_per_m": {"Sr": 161, "Ca": 106, "O": 102}, "rms_displacement_along_one_axis_at_298_K_Å": {"Sr": 0.069, "Ca": 0.084, "O": 0.091}, "rms_displacement_along_one_axis_at_0_K_Å": {"Sr": 0.037, "Ca": 0.049, "O": 0.063}, "rms_displacement_by_axis_at_298_K_Å": {"Sr": {"c": 0.07, "perpendicular to c": 0.069}, "Ca": {"c": 0.082, "perpendicular to c": 0.085}, "O": {"c": 0.094, "perpendicular to c": 0.09}}}, "ground_state": {"method": "r²SCAN", "program": "dft", "energy_above_hull_meV_per_atom": 54, "magnetic_order": "none"}, "notes_on_the_results": {"notes": ["The zone's boundary is listed only where a wave doubles the cell. The softest mode there has 91% of its kinetic energy on Sr, and moves the atoms mostly perpendicular to c. Sr moves furthest.", "The spectrum has no gap wider than 6 cm⁻¹.", "The remaining notes are on the crystal's structure and ground state.", "Another structure of this formula, one from Alexandria in space group R-3m, lies 26 meV per atom below the crystal."]}, "run_times": {"this_property": ["r²SCAN single point, 32 runs: from 6 s (4 atoms, 256 k-points) to 27 s (16 atoms, 64 k-points) on 4 vCPUs (AMD EPYC), summing to 8.9 min.", "r²SCAN single point, 14 runs (32 atoms, 32 k-points): 13 to 19 s each on 16 vCPUs (AMD EPYC), summing to 3.7 min.", "r²SCAN DFPT permittivity and Born charges with their ground state (4 atoms, 150 k-points, further k-points of its own for the field's response): 7 s on 4 vCPUs (Intel Xeon 6975P-C).", "phonopy, phonon spectrum and thermal properties from given force constants (4 atoms): 2 s on 4 vCPUs (AMD EPYC).", "phonopy, phonon density of states from given force constants (4 atoms): 2 s on 4 vCPUs (AMD EPYC).", "phonopy, phonon dispersion from given force constants (4 atoms): 1 s on 4 vCPUs (AMD EPYC).", "Together these used 96 vCPU-minutes."]}}